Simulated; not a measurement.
{"formula": "RbHoO2", "space_group": "R-3m", "property": "refractive index and optical absorption", "method": {"name": "r²SCAN by independent particles, moved to HSE06's gap, without excitons, local fields, phonons or spin–orbit coupling", "program": "our DFT code"}, "notes": ["The 4f electrons of Ho are held in the core, so every transition from or to them is missing, and the real crystal can absorb light below these onsets.", "Coordinates of k are in the reciprocal axes of the conventional cell.", "The remaining notes are on the crystal's structure and ground state.", "Ho is calculated as trivalent, with its 4f electrons held in the core, so their moment and levels are left out. Its PAW file is pslibrary's, regenerated with an added f projector that was set by agreement with VASP.", "The gap in r²SCAN is usually too narrow, but the 4f levels that are left out, above all Pr's and Tb's, can really lie inside a wide gap, and make the real one narrower still."], "values": {"refractive_index_at_long_wavelengths": 1.83, "electronic_permittivity": 3.34, "refractive_index_at_589_nm": 1.85, "refractive_index_at_589_nm_by_polarisation": {"across c": 1.87, "along c": 1.81}, "birefringence_at_long_wavelengths": 0.06, "birefringence_at_589_nm": 0.063, "abbe_number": 43, "onset_of_direct_absorption_at_1_per_μm_eV": 5.32, "onset_above_band_gap_eV": 0.21, "onset_of_direct_absorption_at_10_per_μm_eV": 5.62, "direct_absorption_at_589_nm_per_μm": 0, "efficiency_of_an_ideal_solar_cell_0.5_μm_thick_by_direct_absorption_percent": 0.0}, "structure": {"cell": {"a": 3.456, "c": 19.498}, "sites": [["Rb", "3a", 0, 0, 0], ["Ho", "3b", 0, 0, 0.5], ["O", "6c", 0, 0, 0.225]], "relaxed_in": "r²SCAN", "starting_structure": "a measured one from the Crystallography Open Database"}, "ground_state": {"method": "r²SCAN", "program": "our DFT code", "energy_above_hull_meV_per_atom": 0, "magnetic_order_without_4f_moments": "none"}, "notes_on_the_results": {"notes": ["Every transition is moved up by 1.01 eV, which makes the least direct gap 5.30 eV, as in HSE06. The band gap in HSE06 is 5.10 eV, and without phonons nothing is absorbed between the two.", "The transition across r²SCAN's least direct gap, at the zone-boundary point k = (0, 0.5, 1), is weak: its Kane energy 2|p|²/m is 0.88 eV, as a mean over polarisations (0.48 across c and 1.7 along c). The first transition at that point whose mean Kane energy is 1 eV or more lies 2.86 eV higher.", "The polarisations' onsets lie close together: their spread, from where one reaches 1 per μm to where all do, is 0.05 eV.", "Up to 12 eV, the mean ε₂, smoothed, has peaks of 2.7 at 7.4 eV, 3.0 at 8.1 eV and 4.7 at 9.8 eV.", "The onsets share the error of HSE06's gap. In our tests on crystals other than halides to which it gave 4 to 6 eV, HSE06 missed 14 measured band gaps by 0.4 eV on average, nearly always too narrow, and 28 edges of absorption by as much, either way."], "on_the_method": {"known_error": "We have no test with 4f electrons held in the core, and in our tests on 54 other crystals with direct gaps over 1.2 eV, it missed the refractive index measured below the gap by 3% on average."}}, "run_times": {"this_property": ["Our DFT code, HSE06 single point with band energies (4 atoms, 100 k-points, bands at 3 k-points): 15 s on 16 vCPUs (AMD EPYC).", "Our DFT code, r²SCAN single point with independent-particle optics, 2 runs (4 atoms, 256 k-points): 4 s (1 k-point for the optics, 14 empty bands) and 30 s (20 empty bands) on 4 vCPUs (AMD EPYC).", "Together these used 6.3 vCPU-minutes."]}}